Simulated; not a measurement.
{"formula": "RbKAgCl3", "space_group": "P2_1/m", "property": "relaxed structure and formation energy", "method": {"name": "r²SCAN+rVV10", "program": "dft"}, "notes": ["A learned potential took the relaxation's first steps, and DFT finished it. No distortion of lower symmetry was looked for, except any that an order of spins or orbitals brings, so the crystal may be unstable against one.", "The hull is built from a list of measured and predicted phases of these elements, in the same method. Most of those were relaxed by a learned potential and then loosely by DFT, which in a few left the potential's cell as it was.", "In our tests the cohesive energies of 22 transition metals missed by 0.4 eV per atom on average, and a compound carries its elements' errors in proportion.", "A label such as Cl1 counts that element's sites, in the structure's order.", "The formation energy is relative to bcc Rb, bcc K, fcc Ag and Cl₂ molecules.", "Our list of phases has no other structure of this formula, so none was compared.", "r²SCAN+rVV10 puts Cu's and Ag's filled d levels too high, so such a compound's gap is typically 1 to 2 eV too narrow, and can close."], "values": {"formation_energy_eV_per_atom": -1.705, "energy_above_hull_meV_per_atom": 47, "cohesive_energy_eV_per_atom": 3.18, "band_gap_eV": 3.07, "gap_is_direct": true, "least_direct_gap_eV": 3.07, "density_g_per_cm3": 3.03, "volume_Å3_per_atom": 30.96, "magnetic_order": "none", "dimensions_of_bonding": 3, "is_polar": false, "nearest_neighbours_Å": {"Ag–Cl": 2.53, "K–Cl": 3.03, "Rb–Cl": 3.19}, "neighbours": {"Rb": "7 Cl at 3.19 to 3.49 Å", "K": "6 Cl at 3.03 to 3.21 Å [KCl₆ octahedron, angles 84 to 95°]", "Ag": "4 Cl (1 at 2.53, 2 at 2.62 and 1 at 2.71 Å) and 2 Ag at 2.99 Å [AgCl₄ tetrahedron, angles 98 to 112°]", "Cl1": "1 Ag at 2.53 Å, 2 K at 3.16 Å and 3 Rb (2 at 3.35 and 1 at 3.37 Å)", "Cl2": "3 K (2 at 3.03 and 1 at 3.04 Å) and 2 Rb at 3.19 Å", "Cl3": "3 Ag (2 at 2.62 and 1 at 2.71 Å), 1 K at 3.21 Å and 2 Rb at 3.49 Å"}, "shortest_distances_of_other_pairs_Å": {"K–Ag": 3.7, "Rb–Ag": 3.87}, "lowest_mixture_of_other_formulas": [{"formula": "Rb2AgCl3", "space_group": "Pnma", "share_of_atoms": 0.5, "formation_energy_eV_per_atom": -1.755, "structure_is_from": "the Materials Project"}, {"formula": "KCl", "space_group": "Fm-3m", "share_of_atoms": 0.333, "formation_energy_eV_per_atom": -2.288, "structure_is_from": "the Materials Project"}, {"formula": "AgCl", "space_group": "Fm-3m", "share_of_atoms": 0.167, "formation_energy_eV_per_atom": -0.673, "structure_is_from": "the Materials Project"}], "energy_above_that_mixture_meV_per_atom": 47}, "structure": {"cell": {"a": 9.231, "b": 4.307, "c": 9.567, "beta": 102.41}, "sites": [["Rb", "2e", 0.1857, 0.25, 0.2131], ["K", "2e", 0.6541, 0.25, 0.1576], ["Ag", "2e", 0.0898, 0.25, 0.587], ["Cl", "2e", 0.0985, 0.25, 0.8529], ["Cl", "2e", 0.5738, 0.25, 0.832], ["Cl", "2e", 0.7913, 0.25, 0.4958]], "relaxed_in": "r²SCAN+rVV10", "before_relaxation": {"source": "a calculated one from the Alexandria database", "space_group": "P2_1/m", "cell": {"a": 9.433, "b": 4.421, "c": 10.012, "beta": 101.17}, "sites": [["Rb", "2e", 0.1811, 0.25, 0.2024], ["K", "2e", 0.6488, 0.25, 0.1581], ["Ag", "2e", 0.0936, 0.25, 0.5899], ["Cl", "2e", 0.1001, 0.25, 0.8467], ["Cl", "2e", 0.5815, 0.25, 0.842], ["Cl", "2e", 0.7996, 0.25, 0.493]]}}, "notes_on_the_results": {"notes": ["Through its 4 Cl, Ag shares edges with 2 Ag, and corners with 2 Ag (Ag–Cl–Ag 111°). That count leaves out Rb and K.", "No moments survive from a start with parallel spins.", "The band gap is direct, at Γ."], "on_the_method": {"known_error": "On compounds with a large volume per atom in our tests, it missed measured formation enthalpies by 0.06 eV per atom and volumes by 1.7% on average. Its competing phases and elements may have used any of our builds. Put on one zero, their energies agreed within 0.13 meV per atom in nine of ten, but about one magnetic run in fifty ended in another state."}}, "run_times": {"relaxation_and_ground_state": ["The learned potential PET-MAD, first guess at the structure, which DFT may not use (12 atoms): 9 s on 4 vCPUs (AMD EPYC).", "r²SCAN+rVV10 single point (12 atoms, 24 k-points, spin-polarised): 25 s on 4 vCPUs (Intel Xeon).", "r²SCAN+rVV10 single point (12 atoms, 100 k-points): 11 s on 16 vCPUs (Intel Xeon).", "r²SCAN+rVV10 relaxation (12 atoms, 24 k-points, 7 steps): 10 s on 16 vCPUs (Intel Xeon).", "r²SCAN+rVV10 single point with band energies (12 atoms, 24 k-points, bands at 84 k-points): 8 s on 16 vCPUs (AMD EPYC).", "r²SCAN+rVV10 single point with band energies (12 atoms, 24 k-points, bands at 5 k-points): 10 s on 4 vCPUs (Intel Xeon).", "Together these used 11 vCPU-minutes."]}}